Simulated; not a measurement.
{"material": "amorphous Ti₀.₉Sm₀.₁O₁.₉₅ on Si", "family": "amorphous insulators on silicon, germanium and other cubic channels", "design": {"channel": "Si", "host": "Ti", "guest": "Sm", "share": 0.1, "nitrogen": 0}, "what": "one cell of amorphous Ti₀.₉Sm₀.₁O₁.₉₅", "formula": "Sm4Ti31O68", "method": "Quenched from the melt with the learned potential PET-MAD, which also gave the vibrations, and relaxed with its cell in r²SCAN (our DFT code). The gap with vibrations is from one snapshot, so its difference from the gap at rest is noisy. A gap is at Γ. It passes over one filled level for every 20 anions, and up to as many empty ones that are spread over fewer than ten atoms. The number of empty levels that are passed over is 0 in r²SCAN, 0 in HSE06, and in dielectric-dependent PBE0 0 at rest and 1 in the snapshot. So those four gaps may not all end on the same level. With no empty level passed over in each, and the same filled ones, the gaps would be 3.42, 4.61, 5.27 and 5.01 eV. Our DFT code is version 0.2.0, and VASP is version 6.6.1, in our patched build r10. PET-MAD gives forces in two ways, as the gradient of its energy and by a quicker direct prediction, which needn't agree with it. This cell was quenched with the gradient, and the glasses in the method's own check against measurements with the direct forces. The optical permittivity is from r²SCAN in VASP.", "check_against_measurements": {"summary": "This method failed its check, against internal photoemission from one group on 12 channels and photoemission from seven groups on silicon. Between channels, a change in the insulator's conduction edge over the channel's valence edge was 0.68 eV off (root mean square), where 0.5 was allowed and predicting no change gives 0.70. A change of insulator was 0.69 eV off for electrons, against 0.64, and 0.87 for holes, against 0.92. Without silica, both were about twice as far off as predicting no change. Against internal photoemission, the conduction edges of insulators other than silica lay 0.5 eV too low on silicon, on average, and 0.5 eV too high on germanium. Barriers for holes were 0.7 eV too high on average, and Al₂O₃'s and HfO₂'s on silicon 0.9 to 2.3 eV too high. Nine of the alloy channels weren't compared, SiGe among them. The channel's gap, which the barrier for electrons subtracts, is unchecked, as are the density, the permittivity and the bonds.", "properties": {}}, "known_limit": "Where our DFT code holds a lanthanide's 4f shell in the core, it uses pslibrary's PAW files with an added f projector. That projector was set by agreement with VASP, so a repeat in VASP isn't wholly independent.", "caveats": ["The learned potential treated Sm as Y. DFT has Sm with its 4f shell in the core, so the edges leave out any 4f levels.", "By our own rule, a cell is partly crystallised if its cations' strongest Bragg peak is over half a perfect crystal's. Glassy ones have 0.15 to 0.4 of it, and some lie between.", "The hybrid's gaps of these glasses can miss those of real films by about 2 eV either way. Silica's is 9.9 eV against a measured 8.9 (Afanas'ev and Stesmans, 2000)."], "quench_ps": 14.1, "partly_crystallised": false, "density_g_cm3": 3.509, "optical_permittivity_zz": 4.193, "gap_ev": {"r2scan": 3.423, "hse06": 4.613, "dielectric_dependent_pbe0": 5.27, "dielectric_dependent_pbe0_with_vibrations": 5.1}, "cations": {"Sm": {"anions_around": 7.0, "median_bond_angstrom": 2.353}, "Ti": {"anions_around": 5.065, "median_bond_angstrom": 1.876}}, "largest_force_left_ev_angstrom": 0.042, "structure_from_learned_potential": {"lattice_angstrom": [[11.411, 0.0, 0.0], [0.0, 11.411, 0.0], [0.0, 0.0, 11.411]], "sites_fractional": [["Sm", 0.1299, 0.9627, 0.3394], ["O", 0.7101, 0.2779, 0.6625], ["Ti", 0.1401, 0.339, 0.0095], ["Ti", 0.1253, 0.8742, 0.6367], ["Ti", 0.0978, 0.4852, 0.2417], ["Ti", 0.2636, 0.2224, 0.2501], ["O", 0.1811, 0.9212, 0.7789], ["O", 0.0422, 0.2092, 0.029], ["O", 0.6053, 0.0033, 0.1251], ["O", 0.7257, 0.4206, 0.8726], ["O", 0.5226, 0.8852, 0.492], ["O", 0.6183, 0.6074, 0.7697], ["Ti", 0.6569, 0.7683, 0.4468], ["O", 0.4775, 0.6295, 0.131], ["Ti", 0.4411, 0.2851, 0.9163], ["O", 0.9638, 0.8689, 0.6316], ["O", 0.7078, 0.4944, 0.142], ["Ti", 0.5149, 0.2108, 0.3495], ["O", 0.4972, 0.4225, 0.9744], ["Ti", 0.8042, 0.9827, 0.6446], ["Sm", 0.6228, 0.8084, 0.1156], ["Ti", 0.9069, 0.7607, 0.5148], ["O", 0.5925, 0.8039, 0.3082], ["O", 0.8218, 0.1376, 0.0898], ["O", 0.76, 0.8445, 0.5554], ["O", 0.4384, 0.8664, 0.1718], ["Ti", 0.8632, 0.4969, 0.1158], ["O", 0.8146, 0.7998, 0.1651], ["O", 0.6438, 0.0082, 0.6786], ["O", 0.2286, 0.142, 0.3906], ["O", 0.7932, 0.7449, 0.7986], ["Ti", 0.3002, 0.1286, 0.5337], ["O", 0.8407, 0.3956, 0.4798], ["O", 0.6342, 0.2472, 0.4603], ["Ti", 0.9207, 0.7527, 0.2577], ["Ti", 0.0631, 0.6137, 0.9445], ["O", 0.3101, 0.122, 0.1493], ["O", 0.9883, 0.7609, 0.9335], ["O", 0.2394, 0.9086, 0.0487], ["Ti", 0.449, 0.902, 0.3303], ["Ti", 0.2425, 0.07, 0.7705], ["O", 0.8419, 0.0993, 0.5543], ["Ti", 0.8136, 0.3399, 0.7642], ["O", 0.8482, 0.2018, 0.3352], ["O", 0.4765, 0.2773, 0.7614], ["Ti", 0.8627, 0.8648, 0.8892], ["O", 0.5198, 0.7954, 0.7152], ["O", 0.1703, 0.698, 0.0273], ["O", 0.0891, 0.4903, 0.056], ["O", 0.2073, 0.5858, 0.2609], ["Ti", 0.2033, 0.5923, 0.6652], ["Ti", 0.9701, 0.1208, 0.9129], ["O", 0.2865, 0.3147, 0.962], ["O", 0.9522, 0.5947, 0.2158], ["O", 0.721, 0.88, 0.9509], ["O", 0.1702, 0.3403, 0.1864], ["O", 0.9611, 0.3075, 0.6473], ["Ti", 0.931, 0.1965, 0.1941], ["O", 0.925, 0.364, 0.1689], ["O", 0.1705, 0.9858, 0.5364], ["O", 0.2276, 0.2051, 0.6528], ["Ti", 0.5095, 0.9341, 0.6407], ["Ti", 0.7953, 0.2422, 0.4765], ["O", 0.0561, 0.4415, 0.393], ["O", 0.8043, 0.712, 0.3879], ["O", 0.2982, 0.8532, 0.3394], ["O", 0.4316, 0.2172, 0.5211], ["O", 0.5363, 0.1771, 0.9906], ["O", 0.0475, 0.1046, 0.241], ["Ti", 0.9784, 0.4563, 0.5301], ["O", 0.091, 0.1437, 0.8058], ["Ti", 0.5508, 0.2937, 0.6201], ["Sm", 0.414, 0.0043, 0.034], ["O", 0.8606, 0.5003, 0.7227], ["Ti", 0.0952, 0.8571, 0.0351], ["O", 0.9636, 0.6162, 0.5446], ["Ti", 0.6583, 0.1434, 0.0987], ["O", 0.1359, 0.6093, 0.8051], ["O", 0.461, 0.0597, 0.3449], ["O", 0.9812, 0.9705, 0.9823], ["Ti", 0.5173, 0.5961, 0.6487], ["O", 0.9911, 0.8319, 0.3995], ["O", 0.1376, 0.4453, 0.6232], ["Ti", 0.7774, 0.5699, 0.834], ["O", 0.5346, 0.4446, 0.6002], ["O", 0.3681, 0.0216, 0.6493], ["O", 0.359, 0.5876, 0.6798], ["O", 0.8913, 0.5593, 0.9643], ["O", 0.6147, 0.2242, 0.2259], ["O", 0.0591, 0.834, 0.191], ["O", 0.5788, 0.6521, 0.5123], ["Sm", 0.3037, 0.7247, 0.1659], ["O", 0.8685, 0.9976, 0.794], ["O", 0.5067, 0.8388, 0.9438], ["Ti", 0.6162, 0.7725, 0.854], ["O", 0.3395, 0.1006, 0.8806], ["O", 0.3954, 0.3005, 0.2982], ["O", 0.083, 0.3759, 0.8553], ["Ti", 0.1005, 0.3063, 0.7173], ["O", 0.8628, 0.2232, 0.8599], ["O", 0.6523, 0.6551, 0.9749], ["Ti", 0.5749, 0.5349, 0.0553], ["O", 0.1792, 0.732, 0.5918]]}, "structure_after_r2scan": {"lattice_angstrom": [[11.143, 0.154, 0.103], [0.154, 11.415, -0.195], [0.103, -0.195, 11.813]], "sites_fractional": [["Sm", 0.1222, 0.9714, 0.3431], ["O", 0.7276, 0.2655, 0.6544], ["Ti", 0.1435, 0.3465, 0.0153], ["Ti", 0.1222, 0.8784, 0.6347], ["Ti", 0.0946, 0.4876, 0.2498], ["Ti", 0.2468, 0.221, 0.2585], ["O", 0.1698, 0.9306, 0.7728], ["O", 0.0443, 0.2212, 0.0365], ["O", 0.6131, 0.9993, 0.1214], ["O", 0.7175, 0.4257, 0.8582], ["O", 0.5102, 0.8751, 0.4919], ["O", 0.614, 0.6172, 0.7574], ["Ti", 0.6445, 0.7607, 0.4489], ["O", 0.4831, 0.6211, 0.1182], ["Ti", 0.4472, 0.2724, 0.9127], ["O", 0.958, 0.8709, 0.6266], ["O", 0.7182, 0.4932, 0.1226], ["Ti", 0.5111, 0.2038, 0.3533], ["O", 0.5016, 0.4121, 0.9633], ["Ti", 0.7966, 0.9919, 0.6318], ["Sm", 0.6244, 0.795, 0.1157], ["Ti", 0.9003, 0.7626, 0.5128], ["O", 0.5812, 0.7826, 0.311], ["O", 0.8319, 0.1458, 0.0879], ["O", 0.7481, 0.8494, 0.553], ["O", 0.438, 0.8677, 0.1755], ["Ti", 0.8782, 0.4997, 0.1089], ["O", 0.8136, 0.813, 0.1786], ["O", 0.6337, 0.0555, 0.6329], ["O", 0.2251, 0.1446, 0.4027], ["O", 0.797, 0.7394, 0.7926], ["Ti", 0.2894, 0.1263, 0.5407], ["O", 0.8538, 0.3809, 0.4884], ["O", 0.6387, 0.2364, 0.4574], ["Ti", 0.9198, 0.7577, 0.2635], ["Ti", 0.0604, 0.6101, 0.9399], ["O", 0.3103, 0.1228, 0.1623], ["O", 0.9849, 0.7613, 0.9286], ["O", 0.23, 0.9072, 0.0441], ["Ti", 0.4454, 0.895, 0.3316], ["Ti", 0.2382, 0.0758, 0.7763], ["O", 0.8626, 0.0931, 0.5409], ["Ti", 0.8168, 0.3371, 0.7604], ["O", 0.8507, 0.193, 0.3297], ["O", 0.4897, 0.253, 0.7631], ["Ti", 0.8593, 0.8658, 0.8724], ["O", 0.5485, 0.8491, 0.7301], ["O", 0.1585, 0.6956, 0.0306], ["O", 0.0742, 0.4949, 0.0642], ["O", 0.1993, 0.5931, 0.2631], ["Ti", 0.2076, 0.5966, 0.6697], ["Ti", 0.9663, 0.1335, 0.9291], ["O", 0.2899, 0.3144, 0.9588], ["O", 0.9466, 0.5996, 0.2185], ["O", 0.7189, 0.8743, 0.9468], ["O", 0.1809, 0.3521, 0.183], ["O", 0.97, 0.3034, 0.6629], ["Ti", 0.9352, 0.2087, 0.1973], ["O", 0.9296, 0.3714, 0.1851], ["O", 0.1683, 0.9877, 0.5378], ["O", 0.226, 0.2096, 0.6643], ["Ti", 0.5113, 0.9533, 0.6295], ["Ti", 0.8016, 0.232, 0.4735], ["O", 0.064, 0.4459, 0.399], ["O", 0.8007, 0.7148, 0.3888], ["O", 0.2899, 0.853, 0.3366], ["O", 0.4348, 0.1942, 0.5268], ["O", 0.5409, 0.1727, 0.9956], ["O", 0.0726, 0.1375, 0.2425], ["Ti", 0.9847, 0.4581, 0.5356], ["O", 0.0921, 0.1592, 0.8234], ["Ti", 0.5619, 0.2569, 0.6231], ["Sm", 0.4133, 0.0027, 0.0352], ["O", 0.8669, 0.4959, 0.7206], ["Ti", 0.084, 0.8561, 0.0358], ["O", 0.9536, 0.6161, 0.5443], ["Ti", 0.6612, 0.1401, 0.1023], ["O", 0.1505, 0.6175, 0.8097], ["O", 0.4689, 0.0503, 0.3427], ["O", 0.9764, 0.9742, 0.9659], ["Ti", 0.5273, 0.5655, 0.6391], ["O", 0.9889, 0.8312, 0.4017], ["O", 0.1356, 0.452, 0.6325], ["Ti", 0.7773, 0.5711, 0.8288], ["O", 0.5424, 0.4122, 0.6058], ["O", 0.3596, 0.02, 0.6535], ["O", 0.3681, 0.5874, 0.6719], ["O", 0.8908, 0.5595, 0.9584], ["O", 0.6084, 0.219, 0.2274], ["O", 0.0521, 0.8442, 0.1908], ["O", 0.5821, 0.637, 0.5129], ["Sm", 0.3014, 0.723, 0.1616], ["O", 0.8392, 0.995, 0.7799], ["O", 0.4968, 0.8228, 0.9514], ["Ti", 0.6119, 0.7745, 0.8541], ["O", 0.3418, 0.0998, 0.8812], ["O", 0.3832, 0.2921, 0.3189], ["O", 0.0847, 0.3971, 0.8684], ["Ti", 0.1051, 0.3182, 0.733], ["O", 0.8586, 0.2287, 0.8651], ["O", 0.6565, 0.646, 0.9615], ["Ti", 0.5827, 0.5266, 0.0368], ["O", 0.1768, 0.7311, 0.5961]]}, "run_times": ["r²SCAN and HSE06 on the channel's crystal in our DFT code (8 atoms): 26 s on 16 vCPUs (Intel Xeon).", "melt and quench of the insulator on the channel with PET-MAD, 10 runs (219 atoms): 432 to 1,311 s each on 16 vCPUs (AMD EPYC, Intel Xeon).", "r²SCAN relaxation of the stack in our DFT code, 10 runs (219 atoms): 181 to 573 s each on 16 vCPUs (Intel Xeon).", "melt, quench and vibrations of the glass with PET-MAD, on its energy's gradient, 6 runs (103 atoms): 3,541 to 3,720 s each on 4 vCPUs (AMD EPYC).", "r²SCAN relaxation of the glass in our DFT code, 6 runs (103 atoms): 161 to 478 s each on 16 vCPUs (AMD EPYC).", "levels of the glass in our DFT code, once with HSE06 and twice with dielectric-dependent PBE0, 6 runs (103 atoms): 294 to 560 s each on 16 vCPUs (AMD EPYC, Intel Xeon)."]}